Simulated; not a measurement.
{"formula": "C14H13O5P", "space_group": "P-1", "property": "effective masses", "method": {"name": "r²SCAN+rVV10 without spin–orbit coupling or phonons, as the bare bands' conductivity masses, averaged over each edge's carriers at 300 K", "program": "The DFT code and BoltzTraP2 26.3.1"}, "notes": ["A carrier's mass is the harmonic mean over directions.", "The distance to the next band is the least at one k-point, among the states within 0.1 eV of the edge.", "Values are capped at 50 mₑ. A heavier mass is only rough, and the interpolation's noise can make it far too light.", "Coordinates of k are in the reciprocal axes of the conventional cell.", "The remaining notes are on the crystal's structure and ground state.", "In a crystal of molecules, the gap in r²SCAN+rVV10 was typically 35 to 45% narrower than by G₀W₀ in our tests."], "values": {"electron_mass_mₑ": 3.8, "electron_masses_by_direction_mₑ": {"at 2° from a": 1.3, "at 8° from b": "over 50", "normal to the ab plane": "over 50"}, "electron_density_of_states_mass_mₑ": 6.4, "effective_density_of_conduction_states_at_300_K_per_cm3": 4.1e+20, "conduction_bottom_at": "zone-boundary point k = (0.5, 0.5, 0)", "distance_to_the_next_conduction_band_eV": 0.46, "hole_mass_mₑ": 8.7, "hole_masses_by_direction_mₑ": {"at 10° from the normal to the ac plane": 4.5, "at 9° from c": 10, "at 5° from the normal to the bc plane": "over 50"}, "hole_density_of_states_mass_mₑ": 8.3, "effective_density_of_valence_states_at_300_K_per_cm3": 6e+20, "valence_top_at": "zone-boundary point k = (0, 0, 0.5)", "distance_to_the_next_valence_band_eV": 0.0}, "structure": {"cell": {"a": 6.232, "b": 6.816, "c": 15.299, "alpha": 79.59, "beta": 84.3, "gamma": 80.43}, "sites": [["C", "2i", -0.0028, 0.1016, 0.103], ["C", "2i", 0.0873, 0.3914, 0.769], ["C", "2i", -0.0034, 0.4259, 0.2808], ["C", "2i", 0.0201, 0.7764, 0.2215], ["C", "2i", 0.0895, 0.0275, 0.824], ["C", "2i", 0.1327, 0.7197, 0.9332], ["C", "2i", 0.1883, 0.4073, 0.3234], ["C", "2i", 0.2142, 0.7559, 0.2627], ["C", "2i", 0.2179, 0.052, 0.0592], ["C", "2i", 0.303, 0.9689, 0.7904], ["C", "2i", 0.2719, 0.2128, 0.3815], ["C", "2i", 0.3438, 0.6655, 0.8989], ["C", "2i", 0.2969, 0.5744, 0.3136], ["C", "2i", 0.4295, 0.7916, 0.8271], ["H", "2i", 0.0885, 0.7032, 0.7132], ["H", "2i", 0.0678, 0.6264, 0.9912], ["H", "2i", 0.2371, 0.3786, 0.8015], ["H", "2i", 0.1938, 0.8936, 0.5333], ["H", "2i", 0.2042, 0.5124, 0.5221], ["H", "2i", 0.2151, 0.084, 0.3621], ["H", "2i", 0.3003, 0.8841, 0.2548], ["H", "2i", 0.3671, 0.0661, 0.7331], ["H", "2i", 0.4414, 0.5268, 0.928], ["H", "2i", 0.4261, 0.1539, 0.9686], ["H", "2i", 0.4458, 0.5629, 0.3467], ["H", "2i", 0.4496, 0.1823, 0.3799], ["H", "2i", 0.4048, 0.2489, 0.1998], ["P", "2i", 0.1682, 0.2175, 0.4951], ["O", "2i", 0.0781, 0.7338, 0.5016], ["O", "2i", 0.2509, 0.0093, 0.552], ["O", "2i", 0.2778, 0.3675, 0.5345], ["O", "2i", 0.2746, 0.1969, 0.996], ["O", "2i", 0.3385, 0.8906, 0.0791]], "relaxed_in": "r²SCAN+rVV10", "starting_structure": "a measured one from the Crystallography Open Database"}, "ground_state": {"method": "r²SCAN+rVV10", "program": "dft", "energy_above_hull_meV_per_atom": 148, "magnetic_order": "none"}, "notes_on_the_results": {"notes": ["Electrons, whose edge lies at the zone-boundary point k = (0.5, 0.5, 0): 1.32 mₑ at 2° from a, 54 at 8° from b and 1800 normal to the ab plane, with a harmonic mean of 3.85. Their density-of-states mass, with all bands and valleys, is 6.39 mₑ. At the edge's own wavevector, the next band lies 0.60 eV higher. Among the states within 0.1 eV of the edge, that vertical distance falls to about 0.46 eV.", "Holes, whose edge lies at the zone-boundary point k = (0, 0, 0.5): 4.45 mₑ at 10° from the normal to the ac plane, 10.0 at 9° from c and 52 at 5° from the normal to the bc plane, with a harmonic mean of 8.74. Their density-of-states mass, with all bands and valleys, is 8.26 mₑ. At the edge's own wavevector, the next band lies 0.08 eV lower. Among the states within 0.1 eV of the edge, that vertical distance falls to zero.", "The remaining notes are on the crystal's structure and ground state.", "Its volume ends 7% smaller than in the measured structure from which it began. The calculation leaves out thermal and zero-point expansion."], "on_the_method": {"known_error": "We have no test on crystals of molecules or on bands as narrow as its electrons' and holes', whose masses depend strongly on the functional, and whose real carriers often hop as small polarons."}}, "run_times": {"this_property": ["r²SCAN+rVV10 single point with band energies, 4 runs (66 atoms, 18 k-points): from 14 s (bands at 50 k-points) to 49 s (bands at 320 k-points) on 16 vCPUs (AMD EPYC), summing to 2.4 min.", "BoltzTraP2, band interpolation and Boltzmann transport (66 atoms, 3 bands, 286 irreducible k-points): 6 s on 4 vCPUs (AMD EPYC).", "Together these used 39 vCPU-minutes."]}}